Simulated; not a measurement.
{"formula": "RbHfF5", "space_group": "Cmce", "property": "effective masses", "method": {"name": "r²SCAN without spin–orbit coupling or phonons, as the bare bands' conductivity masses, averaged over each edge's carriers at 300 K", "program": "The DFT code and BoltzTraP2 26.3.1", "known_error": "We have no test on bands as narrow as its holes', whose masses depend strongly on the functional, and whose real carriers often hop as small polarons, while in our tests the electrons' masses of 12 semiconductors were 8% off HSE06's."}, "notes": ["A carrier's mass is the harmonic mean over directions.", "The distance to the next band is the least at one k-point, among the states within 0.1 eV of the edge.", "Values are capped at 50 mₑ. A heavier mass is only rough, and the interpolation's noise can make it far too light.", "Coordinates of k are in the reciprocal axes of the conventional cell.", "The remaining notes are on the crystal's structure and ground state.", "The gap of a halide in r²SCAN is typically 25 to 35% too narrow, by our tests."], "structure": {"cell": {"a": 13.326, "b": 7.921, "c": 7.917}, "sites": [["Rb", "8d", 0.2033, 0, 0], ["Hf", "8f", 0, 0.1621, 0.3385], ["F", "8d", 0.4121, 0, 0], ["F", "8f", 0, 0.063, 0.7907], ["F", "8f", 0, 0.2096, 0.0643], ["F", "16g", 0.1443, 0.2142, 0.2895]], "relaxed_in": "r²SCAN", "starting_structure": "a measured one from the Crystallography Open Database"}, "values": {"electron_mass_mₑ": 2.7, "electron_masses_by_direction_mₑ": {"along c": 1.7, "along b": 1.8, "along a": "over 50"}, "electron_density_of_states_mass_mₑ": 4.8, "effective_density_of_conduction_states_at_300_K_per_cm3": 2.6e+20, "conduction_bottom_at": "zone-boundary point k = (1, 0, 0)", "distance_to_the_next_conduction_band_eV": 0.4, "hole_mass_mₑ": 26, "hole_masses_by_direction_mₑ": {"along c": 17, "along b": 20, "along a": "over 50"}, "hole_density_of_states_mass_mₑ": 25, "effective_density_of_valence_states_at_300_K_per_cm3": 3.1e+21, "valence_top_at": "near k = (1, 0.26, 0)", "distance_to_the_next_valence_band_eV": 0.0}, "ground_state": {"method": "r²SCAN", "program": "dft", "energy_above_hull_meV_per_atom": 0, "magnetic_order": "none"}, "notes_on_the_results": {"notes": ["Electrons, whose edge lies at the zone-boundary point k = (1, 0, 0): 1.74 mₑ along c, 1.80 along b and over 690 along a, with a harmonic mean of 2.65. Their density-of-states mass, with all bands and valleys, is 4.80 mₑ. At the edge's own wavevector, the next band lies 0.63 eV higher. Among the states within 0.1 eV of the edge, that vertical distance falls to about 0.40 eV.", "Holes, whose edge lies at a point near k = (1, 0.26, 0): 17.2 mₑ along c, 19.6 along b and 200 along a, with a harmonic mean of 26.3. Their density-of-states mass, with all bands and valleys, is 24.9 mₑ. At the edge's own wavevector, the next band lies 0.05 eV lower. Among the states within 0.1 eV of the edge, that vertical distance falls to zero.", "The remaining notes are on the crystal's structure and ground state.", "The crystal's relaxation began in space group P2_1/c with 28 atoms in the primitive cell, and ended within 0.03 Å of the higher symmetry of space group Cmce."]}, "run_times": {"this_property": ["r²SCAN single point with band energies, 5 runs (28 atoms, 3×3×3 k-mesh): from 15 s (bands at 46 k-points) to 52 s (bands at 320 k-points) on 16 vCPUs (AMD EPYC), summing to 2.9 min.", "r²SCAN single point with band energies (28 atoms, 3×3×3 k-mesh, bands at 2 k-points): 18 s on 4 vCPUs (AMD EPYC).", "BoltzTraP2, band interpolation and Boltzmann transport (28 atoms, 18 bands, 547 irreducible k-points): 7 s on 4 vCPUs (AMD EPYC).", "Together these used 49 vCPU-minutes."]}}